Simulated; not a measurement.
{"formula": "La9InGe3S21", "space_group": "R3", "property": "spin–orbit splittings at the band edges", "method": {"name": "r²SCAN with spin–orbit coupling", "program": "dft", "known_error": "In our tests on 11 semiconductors with no atom heavier than tellurium, r²SCAN's split-off energies were typically 5% under the measured ones (in Carrier and Wei, arXiv:cond-mat/0403409), while its gaps are usually too narrow, and its spin splittings have had only one test against measurement (Sakano et al., arXiv:1205.3005)."}, "notes": ["The bands, and so the gap, were made self-consistent with spin–orbit coupling, with no atom moved.", "But for a few atoms, the crystal's cell is nearly 3 copies of a smaller one. The smaller cell's bands and phonon branches are folded into this one's zone, so a gap may be direct, or a state or mode lie at Γ, only by that folding.", "Coordinates of k are in the reciprocal axes of the conventional cell.", "The remaining notes are on the crystal's structure and ground state.", "The gap in r²SCAN is typically 20 to 30% too narrow, by our tests."], "structure": {"cell": {"a": 18.019, "c": 17.584}, "sites": [["La", "9b", 0.0325, 0.1988, 0], ["La", "9b", 0.0353, 0.1878, 0.6625], ["La", "9b", 0.038, 0.2011, 0.3248], ["La", "9b", 0.1681, 0.7014, 0.4922], ["La", "9b", 0.1697, 0.7037, 0.1656], ["La", "9b", 0.1802, 0.7011, 0.8296], ["In", "3a", 0, 0, 0.4074], ["In", "3a", 0, 0, 0.9075], ["Ge", "9b", 0.0005, 0.6697, 0.0238], ["Ge", "9b", 0.0038, 0.3345, 0.5238], ["S", "9b", 0.0056, 0.6691, 0.8998], ["S", "9b", 0.0068, 0.3385, 0.3998], ["S", "9b", 0.0163, 0.5611, 0.4065], ["S", "9b", 0.0245, 0.1346, 0.4855], ["S", "9b", 0.0242, 0.1354, 0.8276], ["S", "9b", 0.025, 0.566, 0.7411], ["S", "9b", 0.0248, 0.5695, 0.0733], ["S", "9b", 0.0267, 0.1464, 0.1583], ["S", "9b", 0.121, 0.3529, 0.9077], ["S", "9b", 0.1234, 0.3607, 0.239], ["S", "9b", 0.1247, 0.3521, 0.5743], ["S", "9b", 0.1335, 0.1117, 0.9861], ["S", "9b", 0.1362, 0.1092, 0.3272], ["S", "9b", 0.1472, 0.1202, 0.6579]], "relaxed_in": "r²SCAN", "starting_structure": "a guess, made by putting other elements into another crystal's structure, and relaxing or resizing it with learned potentials"}, "values": {"r²SCAN_gap_without_the_coupling_eV": 2.35, "r²SCAN_gap_with_the_coupling_eV": 2.31, "valence_top_at": "Γ", "conduction_bottom_at": "near k = (0, 0, 1)", "valence_spin_splitting_meV": 0, "valence_spin_splitting_coefficient_α_eV_Å": 0.05, "conduction_spin_splitting_meV": 2}, "ground_state": {"method": "r²SCAN", "program": "dft", "energy_above_hull_meV_per_atom": 0, "magnetic_order": "none"}, "notes_on_the_results": {"notes": ["Without the coupling, neither edge is a threefold level that lies clear of the other bands, so no split-off energy is given.", "Spins at the valence edge: the band's two branches lie within 1 meV of each other. Near Γ they part by 2αk, with a linear coefficient α of 0.05 eV Å along [0 0 1] and under 0.05 across it. The spins mix Rashba's pattern with a radial one. Their component along any one axis makes up at most 37% of their squared length, with each direction of k weighted by its splitting squared. Rashba's pattern makes up 74% of the spins' squared length, with the same weights.", "Spins at the conduction edge: the band's two branches lie 2.3 meV apart. The edge lies 0.179 Å⁻¹ from the zone-boundary point k = (0, 1, 0.5), where time reversal makes them meet, and 132 meV lower than the band there. That is more than the splitting, so the edge has been moved by something else, and no linear coefficient describes it. Close to that point the band's branches part by 2αk, with α of 0.08 eV Å along [0 0 1] and next to nothing across it, which doesn't count as the edge's."]}, "run_times": {"this_property": ["r²SCAN+SOC single point with band energies (68 atoms, 2×2×2 k-mesh, with a search for the band edges over many further k-points): 24 min on 16 vCPUs (Intel Xeon)."]}}